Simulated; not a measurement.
{"formula": "Pu2Rh2In", "space_group": "P4/mbm", "property": "Bader charges", "method": {"name": "r²SCAN, with Bader's analysis of the density", "program": "our DFT code", "known_error": "In our tests on over 100 crystals, our DFT code's and VASP's mean charges of an element differed by 0.01 e in the median, and by about 0.3 e at most, in perchlorates, where our DFT code's match a calculation with all the electrons."}, "notes": ["A Bader charge is not an oxidation state: in a salt it's usually smaller, and in an alloy it also counts how the atoms share the space.", "Our own script averages the atoms' charges, and gives any maximum of the density on a bond between two like atoms of a non-metal or metalloid to those atoms.", "Electrons between the atoms, as in an electride, count as an atom's unless the density has a maximum there.", "The values leave out spin–orbit coupling.", "The remaining notes are on the crystal's structure and ground state.", "A partly filled 5f shell has several states in r²SCAN, and a calculation can end in one that is up to 0.1 eV per atom above the lowest, with another gap and another ranking of the magnetic orders. In our tests, r²SCAN's volumes for metals with moments on plutonium ran from 6% too small to 10% too large.", "The ground state's moments on plutonium are the spins alone, without the orbital moments that spin–orbit coupling brings. The real moments on plutonium, and their order, may be quite different, and in many such metals they vanish.", "DFT can miss strong correlation in the 5f bands of plutonium, so the real states at the Fermi level may be quite different.", "r²SCAN can give a metal moments that are too large, or that the real one lacks, and can choose the wrong order."], "caution": "The crystal's structure or ground state is in some doubt; see the notes after the results.", "values": {"mean_charges_e": {"Pu": 1.23, "Rh": -1.14, "In": -0.19}, "mean_basin_volumes_Å3": {"Pu": 20.4, "Rh": 21.2, "In": 23.2}}, "structure": {"cell": {"a": 7.549, "c": 3.739}, "sites": [["Pu", "4g", 0.1705, 0.6705, 0], ["Rh", "4h", 0.3638, 0.8638, 0.5], ["In", "2b", 0, 0, 0.5]], "relaxed_in": "r²SCAN", "starting_structure": "a calculated one from the Materials Project"}, "ground_state": {"method": "r²SCAN", "program": "our DFT code", "energy_above_hull_meV_per_atom": 0, "magnetic_order": "ferromagnetic", "kind_of_order_is_decided_in_this_method": false}, "notes_on_the_results": {"notes": ["The remaining notes are on the crystal's structure and ground state.", "One compound that might be among its lowest competing phases, Pu₅Rh₄ (from the Materials Project, space group Pnma, with 36 atoms in its primitive cell), went uncalculated, so the energy above the hull may be too low.", "The magnetic order is undecided, since an order that lay near or below parallel spins in rougher runs has no final run on this structure.", "Spin–orbit coupling takes the ground state's density of states at the Fermi level from 1.26 to 1.63 per eV per atom. So large a change may come from a sharp peak, and is then unreliable."]}, "run_times": {"this_property": ["Our DFT code, r²SCAN single point with Bader charges (20 atoms, 200 k-points, spin-polarised): 4.2 min on 16 vCPUs (AMD EPYC)."]}}